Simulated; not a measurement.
{"formula": "Al2O3", "space_group": "Pna2_1", "property": "point defect", "of": {"defect": "C on O's site", "site": ["O", "4a", 0.0204, 0.8243, 0.1288]}, "method": {"name": "HSE06 supercell at one k-point, with the atoms held where r²SCAN left them after a search in PBEsol, and corrected for its size", "program": "VASP 6.6.1, with our DFT code for the band gap and the permittivities, and pydefect 0.10.1 for the correction", "known_error": "Only two deep acceptors' levels were checked, which were 0.06 and 0.13 eV deeper than measured."}, "notes": ["The remaining notes are on the crystal's structure and ground state.", "A real form can lie above another if it is made at high pressure or temperature. DFT can also misrank two forms, as r²SCAN puts rutile above anatase, and hcp Co above bcc.", "The gap in r²SCAN is typically 20 to 30% too narrow, by our tests."], "caution": "Some of these results are doubtful; see the notes after them.", "structure": {"cell": {"a": 4.837, "b": 8.312, "c": 8.937}, "sites": [["Al", "4a", 0.1732, 0.0305, 0], ["Al", "4a", 0.1837, 0.66, 0.0098], ["Al", "4a", 0.1861, 0.346, 0.7881], ["Al", "4a", 0.177, 0.3476, 0.2007], ["O", "4a", 0.0204, 0.8243, 0.1288], ["O", "4a", 0.0216, 0.4881, 0.6353], ["O", "4a", 0.0186, 0.1685, 0.1411], ["O", "4a", 0.1567, 0.6686, 0.3742], ["O", "4a", 0.157, 0.999, 0.4054], ["O", "4a", 0.1567, 0.3388, 0.3997]], "relaxed_in": "r²SCAN", "starting_structure": "a measured one from the Crystallography Open Database"}, "values": {"host_band_gap_eV": 7.0, "stable_charges": null, "transition_levels": [{"charges": "+4/+3", "above_valence_band_eV": 1.8, "below_conduction_band_eV": 5.2}, {"charges": "+3/+1", "above_valence_band_eV": 2.39, "below_conduction_band_eV": 4.6}, {"charges": "+1/-1", "above_valence_band_eV": null, "below_conduction_band_eV": null}, {"charges": "-1/-2", "above_valence_band_eV": 4.2, "below_conduction_band_eV": 2.8}]}, "ground_state": {"method": "r²SCAN", "program": "our DFT code", "energy_above_hull_meV_per_atom": 25, "magnetic_order": "none"}, "notes_on_the_results": {"notes": ["Charges from +4 to −2 were calculated, in a supercell of 80 atoms whose images lie 9.6 Å apart. There, at one mean-value k-point, away from Γ, VASP relaxed 24 defect structures with PBEsol, and then, with r²SCAN, the best at each charge that the defect held. A relaxation stops, often at its first step in the second functional, once it is predicted to gain under 4 meV more in the first or 8 meV in the second, and that gain is counted. One that runs out of steps may have up to 50 meV left. The size correction (after Kumagai and Oba) uses a static permittivity of 11.0 to 11.5 by axis. Of three sites it is on the one that is lowest at a charge of −2, by 0.58 and 1.40 eV in PBEsol. Its other charges were started only there, and on another site its levels may differ. Of the six sites that O has, only three were calculated.", "VASP then ran HSE06 on seven of the defect's structures and on the perfect cell, with the atoms held. Those are the states that were stable in r²SCAN or might become so, and the hybrid hasn't tested any other charge. The valence-band top is the perfect cell's highest level, moved by r²SCAN's step from its k-point to the true top, and the gap of 7.0 eV is HSE06's by our DFT code.", "The study in r²SCAN has these doubts. The closed shell at a charge of 0 came out unstable beside a stable open one, from whose structure it wasn't started. So a lower form or spin of it may have been missed, and its energy and levels aren't settled. That charge may be the lowest in mid-gap, so the energy there isn't settled. The hybrid ran only on its structures, so a level beside a charge of 0 isn't settled here either.", "As the Fermi level rises through the gap, the defect's charge seems to go from +4 to +3, then +1, then −1, then −2. (+4/+3) lies 1.80 eV above the valence-band top and 5.20 eV below the conduction-band bottom. (+3/+1) lies 2.39 eV above the valence-band top and 4.60 eV below the conduction-band bottom. It takes more than one electron at once, but there the charge +2 lies 0.08 eV higher, so near that a negative U isn't shown. (+1/−1) isn't settled, and came out 2.79 eV above the valence-band top and 4.20 eV below the conduction-band bottom. It takes more than one electron at once (negative U), and there the charge 0 lies 0.13 eV higher. (−1/−2) lies 4.20 eV above the valence-band top and 2.80 eV below the conduction-band bottom.", "Counting from the valence-band top, the study from r²SCAN's energies, in the same gap, has (+4/+3) at 1.73 eV; (+3/+2) at 2.33 eV; (+2/+1) at 2.40 eV; (+1/−1) at 2.81 eV; (−1/−2) at 4.42 eV. Not all of that study's levels are settled.", "At a charge of −2, it has 5 Al at 1.92 to 2.05 Å, where O had 5 Al at 1.90 to 2.24 Å. At a charge of −1, with one unpaired electron and 60% of the atoms' spin on one C, it has 5 Al at 1.97 to 2.13 Å, where O had 5 Al at 1.90 to 2.24 Å. At a charge of +1, with one unpaired electron and 67% of the atoms' spin on one C, it has 1 O at 1.59 Å and 3 Al at 2.06 to 2.12 Å, where O had 5 Al at 1.90 to 2.24 Å (of which 2 Al are now 2.61 to 2.65 Å away), and lies 0.7 Å off the site. At a charge of +3, with one unpaired electron and 62% of the atoms' spin on one C, it has 2 O at 1.45 Å and 2 Al at 2.21 to 2.40 Å, where O had 5 Al at 1.90 to 2.24 Å (of which 3 Al are now 2.83 to 3.58 Å away), and lies 1.5 Å off the site. At a charge of +4, it has 2 O at 1.33 Å and 2 Al at 2.11 to 2.37 Å, where O had 5 Al at 1.90 to 2.24 Å (of which 3 Al are now 3.11 to 3.64 Å away), and lies 1.6 Å off the site.", "At a charge of +4, HSE06 leaves a force of 0.7 eV/Å, net of any in the perfect cell, on an atom, so that state might gain up to some tenths of an eV by relaxing.", "No charge more positive than +4 was calculated, though it may reach one, so a level may be missing. Only the nearest neighbours are listed, so longer bonds may be left out.", "HSE06 often makes so wide a gap too narrow, by a few tenths of an eV or, in the widest, by over 2 eV, so levels may lie further from one edge or both than is given, and one just inside the true gap may be missed.", "The remaining notes are on the crystal's structure and ground state.", "The crystal lies 25 meV per atom above another structure of this formula, a measured one (COD 2300448) in space group R-3c."]}, "run_times": {"this_property": ["Our DFT code, r²SCAN single point (40 atoms, 24 k-points): 17 s on 4 vCPUs (AMD EPYC).", "Our DFT code, HSE06 single point (40 atoms, 16 k-points): 67 s on 16 vCPUs (AMD EPYC).", "Our DFT code, r²SCAN single point with band energies (40 atoms, 54 k-points, bands at 4 k-points): 10 s on 16 vCPUs (AMD EPYC).", "Our DFT code, r²SCAN DFPT Γ-point phonons, permittivity and Born charges with their ground state (40 atoms, 24 k-points, further k-points of its own for the field's response): 94 s on 16 vCPUs (AMD EPYC).", "pydefect, finite-size charge corrections, 32 runs: 1 to 3 s each on 4 vCPUs, summing to 72 s.", "Its runs, timed or not, include those on the perfect crystal, and the semilocal search for the defect's structures."]}}